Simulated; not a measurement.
{"material": "amorphous Y₀.₇La₀.₃O₁.₅ on GaN", "family": "amorphous insulators on GaN and silicon carbide", "design": {"channel": "GaN", "host": "Y", "guest": "La", "share": 0.3, "nitrogen": 0}, "what": "one periodic stack of amorphous Y₀.₇La₀.₃O₁.₅ and GaN(0001), with two interfaces", "formula": "Ga120La12Y28H18N120O69", "method": "Quenched from the melt with the learned potential PET-MAD, and partly relaxed in r²SCAN with the channel's inner planes held. The barriers use this stack's line-up, HSE06 edges for the channel, and dielectric-dependent PBE0 edges for the vibrating glass. The channel is two mirrored halves, whose backs are capped with hydrogen and face each other across a gap.", "check_against_measurements": {"summary": "Barriers for holes were compared with 18 photoemission values from three groups, mostly of simple oxides on GaN. A change of insulator within one group's values was 0.63 eV off, against 1.03 eV for predicting no change, but among the metal oxides alone it was hardly better than predicting no change. Barriers for electrons failed the same check (1.6 eV off, no better than no change), and oxynitrides, the interface's own dipole and the other properties are unchecked.", "properties": {"barrier for holes": {"bar": "missed, with an error in a change of 0.63 eV, where 0.5 was allowed and predicting no change gives 1.03", "least_change_taken_as_resolved": "0.65 eV"}}, "failed": {"barrier for electrons": "an error in a change of 1.63 eV, against a bar of 0.50 and 1.60 for predicting no change"}}, "known_limit": "Against 12 measured cases on GaN and SiC, ten of this method's conduction edges were within about 0.8 eV, as often high as low. MgO's was about 3 eV too low, and that of an oxide of Al and Ti 1.5 eV too high. So a change in the barrier for electrons between insulators was no better than predicting none.", "caveats": ["By our own rule, a cell is partly crystallised if its cations' strongest Bragg peak is over half a perfect crystal's. Glassy ones have 0.15 to 0.4 of it, and some lie between.", "The hybrid's gaps of these glasses can miss those of real films by about 2 eV either way. Silica's is 9.9 eV against a measured 8.9 (Afanas'ev and Stesmans, 2000), and MgO's barriers on GaN are 2.3 eV for holes and 0.1 for electrons, against a measured 1.2 and 2.8 (Supardan and colleagues, 2019)."], "quench_ps": 13.8, "partly_crystallised": false, "strongest_bragg_peak_of_the_cations": 0.373, "barriers_ev": {"electrons": 0.983, "holes": 1.289}, "r2scan_gap_at_one_k_point_ev": 2.302, "largest_force_left_ev_angstrom": 0.704, "structure_from_learned_potential": {"lattice_angstrom": [[9.567, 5.524, 0.0], [-9.567, 5.524, 0.0], [0.0, 0.0, 46.287]], "sites_fractional": [["Ga", 0.9923, 0.4952, 0.6065], ["Ga", 0.172, 0.8306, 0.6075], ["Ga", 0.0044, 0.9978, 0.6086], ["Ga", 0.1617, 0.3304, 0.609], ["Ga", 0.3362, 0.6664, 0.6063], ["Ga", 0.3333, 0.1616, 0.6064], ["Ga", 0.4967, 0.4977, 0.5967], ["Ga", 0.6718, 0.8363, 0.6074], ["Ga", 0.5039, 0.9969, 0.607], ["Ga", 0.6612, 0.3354, 0.6058], ["Ga", 0.8334, 0.6644, 0.6084], ["Ga", 0.8306, 0.169, 0.6056], ["N", 0.1655, 0.6611, 0.5931], ["N", 0.3359, 0.9968, 0.5924], ["N", 0.167, 0.1666, 0.5937], ["N", 0.3278, 0.4953, 0.5921], ["N", 0.5031, 0.8303, 0.5921], ["N", 0.4946, 0.3297, 0.5907], ["N", 0.6673, 0.6659, 0.5928], ["N", 0.8384, 0.0023, 0.5933], ["N", 0.6634, 0.1686, 0.5922], ["N", 0.83, 0.5, 0.5921], ["N", 0.0013, 0.8304, 0.5938], ["N", 0.0002, 0.333, 0.5924], ["Ga", 0.1661, 0.6661, 0.5507], ["Ga", 0.3337, 0.999, 0.5504], ["Ga", 0.1663, 0.1667, 0.5511], ["Ga", 0.3296, 0.4991, 0.5492], ["Ga", 0.5006, 0.8333, 0.5503], ["Ga", 0.4993, 0.3303, 0.5486], ["Ga", 0.6696, 0.6693, 0.5495], ["Ga", 0.8349, 0.0008, 0.5508], ["Ga", 0.666, 0.1665, 0.5502], ["Ga", 0.8333, 0.5004, 0.5502], ["Ga", 0.0007, 0.8335, 0.5511], ["Ga", 0.0002, 0.3334, 0.5504], ["N", 0.0, 0.5, 0.5362], ["N", 0.1667, 0.8333, 0.5362], ["N", 0.0, 0.0, 0.5362], ["N", 0.1667, 0.3333, 0.5362], ["N", 0.3333, 0.6667, 0.5362], ["N", 0.3333, 0.1667, 0.5362], ["N", 0.5, 0.5, 0.5362], ["N", 0.6667, 0.8333, 0.5362], ["N", 0.5, 0.0, 0.5362], ["N", 0.6667, 0.3333, 0.5362], ["N", 0.8333, 0.6667, 0.5362], ["N", 0.8333, 0.1667, 0.5362], ["Ga", 0.0, 0.5, 0.4939], ["Ga", 0.1667, 0.8333, 0.4939], ["Ga", 0.0, 0.0, 0.4939], ["Ga", 0.1667, 0.3333, 0.4939], ["Ga", 0.3333, 0.6667, 0.4939], ["Ga", 0.3333, 0.1667, 0.4939], ["Ga", 0.5, 0.5, 0.4939], ["Ga", 0.6667, 0.8333, 0.4939], ["Ga", 0.5, 0.0, 0.4939], ["Ga", 0.6667, 0.3333, 0.4939], ["Ga", 0.8333, 0.6667, 0.4939], ["Ga", 0.8333, 0.1667, 0.4939], ["N", 0.1667, 0.6667, 0.4801], ["N", 0.3333, 1.0, 0.4801], ["N", 0.1667, 0.1667, 0.4801], ["N", 0.3333, 0.5, 0.4801], ["N", 0.5, 0.8333, 0.4801], ["N", 0.5, 0.3333, 0.4801], ["N", 0.6667, 0.6667, 0.4801], ["N", 0.8333, 1.0, 0.4801], ["N", 0.6667, 0.1667, 0.4801], ["N", 0.8333, 0.5, 0.4801], ["N", 0.0, 0.8333, 0.4801], ["N", 1.0, 0.3333, 0.4801], ["Ga", 0.1667, 0.6667, 0.4378], ["Ga", 0.3333, 1.0, 0.4378], ["Ga", 0.1667, 0.1667, 0.4378], ["Ga", 0.3333, 0.5, 0.4378], ["Ga", 0.5, 0.8333, 0.4378], ["Ga", 0.5, 0.3333, 0.4378], ["Ga", 0.6667, 0.6667, 0.4378], ["Ga", 0.8333, 1.0, 0.4378], ["Ga", 0.6667, 0.1667, 0.4378], ["Ga", 0.8333, 0.5, 0.4378], ["Ga", 0.0, 0.8333, 0.4378], ["Ga", 1.0, 0.3333, 0.4378], ["N", 0.0, 0.5, 0.424], ["N", 0.1667, 0.8333, 0.424], ["N", 0.0, 0.0, 0.424], ["N", 0.1667, 0.3333, 0.424], ["N", 0.3333, 0.6667, 0.424], ["N", 0.3333, 0.1667, 0.424], ["N", 0.5, 0.5, 0.424], ["N", 0.6667, 0.8333, 0.424], ["N", 0.5, 0.0, 0.424], ["N", 0.6667, 0.3333, 0.424], ["N", 0.8333, 0.6667, 0.424], ["N", 0.8333, 0.1667, 0.424], ["Ga", 0.0, 0.5, 0.3817], ["Ga", 0.1667, 0.8333, 0.3817], ["Ga", 0.0, 0.0, 0.3817], ["Ga", 0.1667, 0.3333, 0.3817], ["Ga", 0.3333, 0.6667, 0.3817], ["Ga", 0.3333, 0.1667, 0.3817], ["Ga", 0.5, 0.5, 0.3817], ["Ga", 0.6667, 0.8333, 0.3817], ["Ga", 0.5, 0.0, 0.3817], ["Ga", 0.6667, 0.3333, 0.3817], ["Ga", 0.8333, 0.6667, 0.3817], ["Ga", 0.8333, 0.1667, 0.3817], ["N", 0.1667, 0.6667, 0.3679], ["N", 0.3333, 1.0, 0.3679], ["N", 0.1667, 0.1667, 0.3679], ["N", 0.3333, 0.5, 0.3679], ["N", 0.5, 0.8333, 0.3679], ["N", 0.5, 0.3333, 0.3679], ["N", 0.6667, 0.6667, 0.3679], ["N", 0.8333, 1.0, 0.3679], ["N", 0.6667, 0.1667, 0.3679], ["N", 0.8333, 0.5, 0.3679], ["N", 0.0, 0.8333, 0.3679], ["N", 1.0, 0.3333, 0.3679], ["H", 0.3333, 1.0, 0.3459], ["H", 0.1667, 0.1667, 0.3459], ["H", 0.3333, 0.5, 0.3459], ["H", 0.5, 0.8333, 0.3459], ["H", 0.6667, 0.6667, 0.3459], ["H", 0.6667, 0.1667, 0.3459], ["H", 0.8333, 0.5, 0.3459], ["H", 0.0, 0.8333, 0.3459], ["H", 1.0, 0.3333, 0.3459], ["Ga", 0.0165, 0.5122, 0.0017], ["Ga", 0.1652, 0.8354, 0.0122], ["Ga", 0.0061, 0.0108, 0.9985], ["Ga", 0.1673, 0.3323, 0.9992], ["Ga", 0.3448, 0.676, 0.0015], ["Ga", 0.3376, 0.1649, 0.9986], ["Ga", 0.4923, 0.495, 0.9983], ["Ga", 0.6763, 0.8354, 0.9968], ["Ga", 0.5047, 0.9981, 0.9984], ["Ga", 0.6713, 0.3428, 0.0012], ["Ga", 0.8303, 0.6641, 0.9987], ["Ga", 0.8317, 0.1769, 0.9982], ["N", 0.1785, 0.6752, 0.0172], ["N", 0.3381, 0.9999, 0.0143], ["N", 0.174, 0.1697, 0.0137], ["N", 0.3305, 0.5017, 0.0138], ["N", 0.5139, 0.84, 0.014], ["N", 0.4989, 0.333, 0.0138], ["N", 0.6641, 0.6636, 0.0126], ["N", 0.8375, 0.0085, 0.012], ["N", 0.6635, 0.1698, 0.0135], ["N", 0.8437, 0.5065, 0.0142], ["N", 0.9965, 0.8362, 0.0135], ["N", 0.0029, 0.3374, 0.0134], ["Ga", 0.1681, 0.6647, 0.0586], ["Ga", 0.3382, 0.004, 0.0571], ["Ga", 0.1679, 0.1673, 0.0557], ["Ga", 0.333, 0.4995, 0.0558], ["Ga", 0.5029, 0.8349, 0.0558], ["Ga", 0.4997, 0.3338, 0.0557], ["Ga", 0.6652, 0.6662, 0.055], ["Ga", 0.8329, 0.0011, 0.0548], ["Ga", 0.6667, 0.167, 0.0556], ["Ga", 0.8346, 0.501, 0.0561], ["Ga", 0.9953, 0.8336, 0.057], ["Ga", 0.0002, 0.3328, 0.0557], ["N", 0.0, 0.5, 0.0699], ["N", 0.1667, 0.8333, 0.0699], ["N", 0.0, 0.0, 0.0699], ["N", 0.1667, 0.3333, 0.0699], ["N", 0.3333, 0.6667, 0.0699], ["N", 0.3333, 0.1667, 0.0699], ["N", 0.5, 0.5, 0.0699], ["N", 0.6667, 0.8333, 0.0699], ["N", 0.5, 0.0, 0.0699], ["N", 0.6667, 0.3333, 0.0699], ["N", 0.8333, 0.6667, 0.0699], ["N", 0.8333, 0.1667, 0.0699], ["Ga", 0.0, 0.5, 0.1122], ["Ga", 0.1667, 0.8333, 0.1122], ["Ga", 0.0, 0.0, 0.1122], ["Ga", 0.1667, 0.3333, 0.1122], ["Ga", 0.3333, 0.6667, 0.1122], ["Ga", 0.3333, 0.1667, 0.1122], ["Ga", 0.5, 0.5, 0.1122], ["Ga", 0.6667, 0.8333, 0.1122], ["Ga", 0.5, 0.0, 0.1122], ["Ga", 0.6667, 0.3333, 0.1122], ["Ga", 0.8333, 0.6667, 0.1122], ["Ga", 0.8333, 0.1667, 0.1122], ["N", 0.1667, 0.6667, 0.1261], ["N", 0.3333, 1.0, 0.1261], ["N", 0.1667, 0.1667, 0.1261], ["N", 0.3333, 0.5, 0.1261], ["N", 0.5, 0.8333, 0.1261], ["N", 0.5, 0.3333, 0.1261], ["N", 0.6667, 0.6667, 0.1261], ["N", 0.8333, 1.0, 0.1261], ["N", 0.6667, 0.1667, 0.1261], ["N", 0.8333, 0.5, 0.1261], ["N", 0.0, 0.8333, 0.1261], ["N", 1.0, 0.3333, 0.1261], ["Ga", 0.1667, 0.6667, 0.1683], ["Ga", 0.3333, 1.0, 0.1683], ["Ga", 0.1667, 0.1667, 0.1683], ["Ga", 0.3333, 0.5, 0.1683], ["Ga", 0.5, 0.8333, 0.1683], ["Ga", 0.5, 0.3333, 0.1683], ["Ga", 0.6667, 0.6667, 0.1683], ["Ga", 0.8333, 1.0, 0.1683], ["Ga", 0.6667, 0.1667, 0.1683], ["Ga", 0.8333, 0.5, 0.1683], ["Ga", 0.0, 0.8333, 0.1683], ["Ga", 1.0, 0.3333, 0.1683], ["N", 0.0, 0.5, 0.1822], ["N", 0.1667, 0.8333, 0.1822], ["N", 0.0, 0.0, 0.1822], ["N", 0.1667, 0.3333, 0.1822], ["N", 0.3333, 0.6667, 0.1822], ["N", 0.3333, 0.1667, 0.1822], ["N", 0.5, 0.5, 0.1822], ["N", 0.6667, 0.8333, 0.1822], ["N", 0.5, 0.0, 0.1822], ["N", 0.6667, 0.3333, 0.1822], ["N", 0.8333, 0.6667, 0.1822], ["N", 0.8333, 0.1667, 0.1822], ["Ga", 0.0, 0.5, 0.2244], ["Ga", 0.1667, 0.8333, 0.2244], ["Ga", 0.0, 0.0, 0.2244], ["Ga", 0.1667, 0.3333, 0.2244], ["Ga", 0.3333, 0.6667, 0.2244], ["Ga", 0.3333, 0.1667, 0.2244], ["Ga", 0.5, 0.5, 0.2244], ["Ga", 0.6667, 0.8333, 0.2244], ["Ga", 0.5, 0.0, 0.2244], ["Ga", 0.6667, 0.3333, 0.2244], ["Ga", 0.8333, 0.6667, 0.2244], ["Ga", 0.8333, 0.1667, 0.2244], ["N", 0.1667, 0.6667, 0.2383], ["N", 0.3333, 1.0, 0.2383], ["N", 0.1667, 0.1667, 0.2383], ["N", 0.3333, 0.5, 0.2383], ["N", 0.5, 0.8333, 0.2383], ["N", 0.5, 0.3333, 0.2383], ["N", 0.6667, 0.6667, 0.2383], ["N", 0.8333, 1.0, 0.2383], ["N", 0.6667, 0.1667, 0.2383], ["N", 0.8333, 0.5, 0.2383], ["N", 0.0, 0.8333, 0.2383], ["N", 1.0, 0.3333, 0.2383], ["H", 0.3333, 1.0, 0.2603], ["H", 0.1667, 0.1667, 0.2603], ["H", 0.3333, 0.5, 0.2603], ["H", 0.5, 0.8333, 0.2603], ["H", 0.6667, 0.6667, 0.2603], ["H", 0.6667, 0.1667, 0.2603], ["H", 0.8333, 0.5, 0.2603], ["H", 0.0, 0.8333, 0.2603], ["H", 1.0, 0.3333, 0.2603], ["Y", 0.6845, 0.1051, 0.735], ["O", 0.3615, 0.7117, 0.9627], ["O", 0.2207, 0.3356, 0.7614], ["Y", 0.7727, 0.3196, 0.6712], ["O", 0.2991, 0.5804, 0.8474], ["O", 0.6943, 0.8436, 0.6466], ["O", 0.5788, 0.1814, 0.8273], ["O", 0.9885, 0.404, 0.9099], ["O", 0.3578, 0.1639, 0.762], ["O", 0.6215, 0.5501, 0.7521], ["Y", 0.3052, 0.7894, 0.8604], ["Y", 0.5276, 0.2958, 0.7297], ["O", 0.559, 0.1508, 0.7041], ["O", 0.4403, 0.4714, 0.8083], ["Y", 0.733, 0.8058, 0.8552], ["O", 0.686, 0.9374, 0.7087], ["La", 0.4134, 0.4628, 0.8641], ["La", 0.8652, 0.0498, 0.6733], ["O", 0.1884, 0.8238, 0.647], ["O", 0.3677, 0.8329, 0.6998], ["O", 0.5149, 0.9758, 0.646], ["O", 0.3456, 0.1576, 0.6456], ["La", 0.5641, 0.8515, 0.9233], ["O", 0.1501, 0.3138, 0.9593], ["Y", 0.516, 0.8023, 0.6731], ["Y", 0.2164, 0.1974, 0.6742], ["O", 0.8766, 0.0256, 0.8405], ["O", 0.4365, 0.2825, 0.9038], ["O", 0.6014, 0.9721, 0.7788], ["Y", 0.6215, 0.5457, 0.9294], ["O", 0.6383, 0.3635, 0.6442], ["O", 0.0191, 0.7204, 0.9161], ["Y", 0.2842, 0.2526, 0.7955], ["O", 0.5515, 0.8583, 0.8504], ["O", 0.2883, 0.2309, 0.8442], ["Y", 0.7051, 0.7782, 0.7333], ["O", 0.8604, 0.2507, 0.7075], ["O", 0.6829, 0.7722, 0.8054], ["Y", 0.4369, 0.1656, 0.864], ["O", 0.7366, 0.4561, 0.9049], ["La", 0.4388, 0.7045, 0.8032], ["O", 0.0653, 0.6336, 0.8517], ["Y", 0.2378, 0.7094, 0.732], ["O", 0.1055, 0.772, 0.7598], ["Y", 0.8744, 0.6237, 0.8741], ["Y", 0.0707, 0.7675, 0.8093], ["La", 0.0683, 0.4252, 0.8627], ["O", 0.482, 0.6108, 0.907], ["O", 0.6419, 0.2513, 0.7636], ["Y", 0.2393, 0.2014, 0.9291], ["O", 0.4487, 0.4679, 0.9597], ["O", 0.192, 0.9908, 0.6979], ["La", 0.5654, 0.1964, 0.9337], ["O", 0.6808, 0.3856, 0.9625], ["O", 0.5505, 0.6452, 0.6986], ["Y", 0.6247, 0.5241, 0.6713], ["O", 0.8221, 0.6649, 0.6483], ["O", 0.195, 0.4934, 0.7146], ["O", 0.9651, 0.4784, 0.6463], ["O", 0.4035, 0.68, 0.7544], ["O", 0.8157, 0.181, 0.6448], ["Y", 0.9226, 0.852, 0.9301], ["La", 0.8807, 0.586, 0.7372], ["Y", 0.8923, 0.4987, 0.9383], ["O", 0.1404, 0.0065, 0.8024], ["Y", 0.7883, 0.3223, 0.7999], ["O", 0.346, 0.6457, 0.6457], ["O", 0.8633, 0.284, 0.8402], ["O", 0.2602, 0.9632, 0.8585], ["O", 0.0575, 0.1426, 0.7099], ["O", 0.8312, 0.6625, 0.959], ["La", 0.436, 0.0379, 0.7906], ["O", 0.881, 0.9456, 0.7587], ["La", 0.0999, 0.9875, 0.7429], ["O", 0.7698, 0.7354, 0.8979], ["La", 0.2317, 0.8179, 0.9436], ["O", 0.3144, 0.7563, 0.9073], ["O", 0.2963, 0.812, 0.8104], ["Y", 0.3875, 0.4984, 0.7315], ["O", 0.4927, 0.9853, 0.9581], ["Y", 0.3751, 0.0065, 0.6733], ["O", 0.0241, 0.9987, 0.6491], ["O", 0.7661, 0.0167, 0.8984], ["La", 0.2623, 0.5206, 0.9324], ["Y", 0.8106, 0.0073, 0.7944], ["O", 0.0784, 0.5798, 0.9644], ["O", 0.1562, 0.3353, 0.6495], ["Y", 0.1523, 0.5335, 0.669], ["Y", 0.0376, 0.2908, 0.736], ["O", 0.8601, 0.5494, 0.7939], ["O", 0.8862, 0.7749, 0.715], ["O", 0.7175, 0.4511, 0.7022], ["O", 0.4067, 0.3514, 0.6996], ["Y", 0.6641, 0.5696, 0.8012], ["O", 0.7046, 0.8343, 0.9573], ["O", 0.0781, 0.036, 0.9018], ["O", 0.8802, 0.2215, 0.7724], ["O", 0.0502, 0.6342, 0.7022], ["Y", 0.6989, 0.084, 0.8597], ["Y", 0.0891, 0.0229, 0.8528], ["O", 0.3406, 0.1265, 0.9594], ["O", 0.9363, 0.8006, 0.8432], ["O", 0.0296, 0.029, 0.9594], ["O", 0.2004, 0.3455, 0.8964], ["Y", 0.0162, 0.7973, 0.6732], ["La", 0.9437, 0.1823, 0.9265], ["O", 0.5431, 0.0788, 0.89], ["O", 0.6625, 0.5679, 0.8494], ["O", 0.8146, 0.2136, 0.9597]]}, "structure_after_r2scan": {"lattice_angstrom": [[9.567, 5.524, 0.0], [-9.567, 5.524, 0.0], [0.0, 0.0, 46.287]], "sites_fractional": [["Ga", 0.9951, 0.4944, 0.6057], ["Ga", 0.1679, 0.826, 0.6081], ["Ga", 0.0019, 0.996, 0.6088], ["Ga", 0.1625, 0.328, 0.6088], ["Ga", 0.3362, 0.6634, 0.6052], ["Ga", 0.3317, 0.1578, 0.6071], ["Ga", 0.4961, 0.4965, 0.597], ["Ga", 0.6715, 0.8358, 0.6068], ["Ga", 0.5015, 0.9944, 0.6077], ["Ga", 0.6614, 0.3307, 0.6065], ["Ga", 0.8291, 0.6592, 0.609], ["Ga", 0.8309, 0.1677, 0.6059], ["N", 0.1662, 0.6608, 0.5926], ["N", 0.3329, 0.9925, 0.5929], ["N", 0.1664, 0.1626, 0.5935], ["N", 0.3275, 0.4926, 0.5913], ["N", 0.5031, 0.8301, 0.5919], ["N", 0.4948, 0.3277, 0.5916], ["N", 0.6666, 0.6647, 0.5926], ["N", 0.8384, 0.002, 0.593], ["N", 0.6623, 0.1648, 0.5924], ["N", 0.8293, 0.4969, 0.5923], ["N", 0.9982, 0.8269, 0.5944], ["N", 0.0002, 0.331, 0.5922], ["Ga", 0.1662, 0.6664, 0.5505], ["Ga", 0.3333, 0.9983, 0.5509], ["Ga", 0.1662, 0.1661, 0.5513], ["Ga", 0.3296, 0.4987, 0.5491], ["Ga", 0.5008, 0.8338, 0.5503], ["Ga", 0.4992, 0.3299, 0.5492], ["Ga", 0.6696, 0.6693, 0.5497], ["Ga", 0.8352, 0.0012, 0.5508], ["Ga", 0.6658, 0.1659, 0.5505], ["Ga", 0.833, 0.5001, 0.5505], ["Ga", 0.0002, 0.8329, 0.5515], ["Ga", 0.0003, 0.333, 0.5505], ["N", 0.0, 0.5, 0.5362], ["N", 0.1667, 0.8333, 0.5362], ["N", 0.0, 0.0, 0.5362], ["N", 0.1667, 0.3333, 0.5362], ["N", 0.3333, 0.6667, 0.5362], ["N", 0.3333, 0.1667, 0.5362], ["N", 0.5, 0.5, 0.5362], ["N", 0.6667, 0.8333, 0.5362], ["N", 0.5, 0.0, 0.5362], ["N", 0.6667, 0.3333, 0.5362], ["N", 0.8333, 0.6667, 0.5362], ["N", 0.8333, 0.1667, 0.5362], ["Ga", 0.0, 0.5, 0.4939], ["Ga", 0.1667, 0.8333, 0.4939], ["Ga", 0.0, 0.0, 0.4939], ["Ga", 0.1667, 0.3333, 0.4939], ["Ga", 0.3333, 0.6667, 0.4939], ["Ga", 0.3333, 0.1667, 0.4939], ["Ga", 0.5, 0.5, 0.4939], ["Ga", 0.6667, 0.8333, 0.4939], ["Ga", 0.5, 0.0, 0.4939], ["Ga", 0.6667, 0.3333, 0.4939], ["Ga", 0.8333, 0.6667, 0.4939], ["Ga", 0.8333, 0.1667, 0.4939], ["N", 0.1667, 0.6667, 0.4801], ["N", 0.3333, 1.0, 0.4801], ["N", 0.1667, 0.1667, 0.4801], ["N", 0.3333, 0.5, 0.4801], ["N", 0.5, 0.8333, 0.4801], ["N", 0.5, 0.3333, 0.4801], ["N", 0.6667, 0.6667, 0.4801], ["N", 0.8333, 1.0, 0.4801], ["N", 0.6667, 0.1667, 0.4801], ["N", 0.8333, 0.5, 0.4801], ["N", 0.0, 0.8333, 0.4801], ["N", 1.0, 0.3333, 0.4801], ["Ga", 0.1667, 0.6667, 0.4378], ["Ga", 0.3333, 1.0, 0.4378], ["Ga", 0.1667, 0.1667, 0.4378], ["Ga", 0.3333, 0.5, 0.4378], ["Ga", 0.5, 0.8333, 0.4378], ["Ga", 0.5, 0.3333, 0.4378], ["Ga", 0.6667, 0.6667, 0.4378], ["Ga", 0.8333, 1.0, 0.4378], ["Ga", 0.6667, 0.1667, 0.4378], ["Ga", 0.8333, 0.5, 0.4378], ["Ga", 0.0, 0.8333, 0.4378], ["Ga", 1.0, 0.3333, 0.4378], ["N", 0.0, 0.5, 0.424], ["N", 0.1667, 0.8333, 0.424], ["N", 0.0, 0.0, 0.424], ["N", 0.1667, 0.3333, 0.424], ["N", 0.3333, 0.6667, 0.424], ["N", 0.3333, 0.1667, 0.424], ["N", 0.5, 0.5, 0.424], ["N", 0.6667, 0.8333, 0.424], ["N", 0.5, 0.0, 0.424], ["N", 0.6667, 0.3333, 0.424], ["N", 0.8333, 0.6667, 0.424], ["N", 0.8333, 0.1667, 0.424], ["Ga", 0.0, 0.5, 0.3817], ["Ga", 0.1667, 0.8333, 0.3817], ["Ga", 0.0, 0.0, 0.3817], ["Ga", 0.1667, 0.3333, 0.3817], ["Ga", 0.3333, 0.6667, 0.3817], ["Ga", 0.3333, 0.1667, 0.3817], ["Ga", 0.5, 0.5, 0.3817], ["Ga", 0.6667, 0.8333, 0.3817], ["Ga", 0.5, 0.0, 0.3817], ["Ga", 0.6667, 0.3333, 0.3817], ["Ga", 0.8333, 0.6667, 0.3817], ["Ga", 0.8333, 0.1667, 0.3817], ["N", 0.1667, 0.6667, 0.3679], ["N", 0.3333, 1.0, 0.3679], ["N", 0.1667, 0.1667, 0.3679], ["N", 0.3333, 0.5, 0.3679], ["N", 0.5, 0.8333, 0.3679], ["N", 0.5, 0.3333, 0.3679], ["N", 0.6667, 0.6667, 0.3679], ["N", 0.8333, 1.0, 0.3679], ["N", 0.6667, 0.1667, 0.3679], ["N", 0.8333, 0.5, 0.3679], ["N", 0.0, 0.8333, 0.3679], ["N", 1.0, 0.3333, 0.3679], ["H", 0.3333, 1.0, 0.3459], ["H", 0.1667, 0.1667, 0.3459], ["H", 0.3333, 0.5, 0.3459], ["H", 0.5, 0.8333, 0.3459], ["H", 0.6667, 0.6667, 0.3459], ["H", 0.6667, 0.1667, 0.3459], ["H", 0.8333, 0.5, 0.3459], ["H", 0.0, 0.8333, 0.3459], ["H", 1.0, 0.3333, 0.3459], ["Ga", 0.0161, 0.5111, 0.0017], ["Ga", 0.1663, 0.8355, 0.0109], ["Ga", 0.0064, 0.009, 0.9977], ["Ga", 0.1671, 0.3298, 0.9994], ["Ga", 0.3442, 0.6745, 0.0007], ["Ga", 0.3384, 0.1645, 0.9976], ["Ga", 0.4929, 0.4961, 0.9984], ["Ga", 0.6774, 0.8379, 0.9964], ["Ga", 0.5036, 0.9964, 0.9976], ["Ga", 0.666, 0.3377, 0.9995], ["Ga", 0.828, 0.6612, 0.9982], ["Ga", 0.8329, 0.1809, 0.9992], ["N", 0.1788, 0.6751, 0.0168], ["N", 0.3387, 0.0001, 0.014], ["N", 0.1738, 0.1667, 0.0134], ["N", 0.3301, 0.5007, 0.0137], ["N", 0.513, 0.8386, 0.0135], ["N", 0.4981, 0.3331, 0.0136], ["N", 0.6649, 0.6656, 0.0124], ["N", 0.8395, 0.0107, 0.0116], ["N", 0.6618, 0.168, 0.0134], ["N", 0.84, 0.5021, 0.0133], ["N", 0.9959, 0.8339, 0.0128], ["N", 0.0052, 0.3386, 0.0141], ["Ga", 0.1684, 0.6652, 0.0582], ["Ga", 0.338, 0.0039, 0.0567], ["Ga", 0.1681, 0.1669, 0.0554], ["Ga", 0.3328, 0.4995, 0.0557], ["Ga", 0.5028, 0.8347, 0.0554], ["Ga", 0.4996, 0.3337, 0.0555], ["Ga", 0.6652, 0.6665, 0.0549], ["Ga", 0.8333, 0.0014, 0.0546], ["Ga", 0.6659, 0.1669, 0.0555], ["Ga", 0.8336, 0.5, 0.0556], ["Ga", 0.9955, 0.8333, 0.0565], ["Ga", 0.0008, 0.3332, 0.0559], ["N", 0.0, 0.5, 0.0699], ["N", 0.1667, 0.8333, 0.0699], ["N", 0.0, 0.0, 0.0699], ["N", 0.1667, 0.3333, 0.0699], ["N", 0.3333, 0.6667, 0.0699], ["N", 0.3333, 0.1667, 0.0699], ["N", 0.5, 0.5, 0.0699], ["N", 0.6667, 0.8333, 0.0699], ["N", 0.5, 0.0, 0.0699], ["N", 0.6667, 0.3333, 0.0699], ["N", 0.8333, 0.6667, 0.0699], ["N", 0.8333, 0.1667, 0.0699], ["Ga", 0.0, 0.5, 0.1122], ["Ga", 0.1667, 0.8333, 0.1122], ["Ga", 0.0, 0.0, 0.1122], ["Ga", 0.1667, 0.3333, 0.1122], ["Ga", 0.3333, 0.6667, 0.1122], ["Ga", 0.3333, 0.1667, 0.1122], ["Ga", 0.5, 0.5, 0.1122], ["Ga", 0.6667, 0.8333, 0.1122], ["Ga", 0.5, 0.0, 0.1122], ["Ga", 0.6667, 0.3333, 0.1122], ["Ga", 0.8333, 0.6667, 0.1122], ["Ga", 0.8333, 0.1667, 0.1122], ["N", 0.1667, 0.6667, 0.1261], ["N", 0.3333, 1.0, 0.1261], ["N", 0.1667, 0.1667, 0.1261], ["N", 0.3333, 0.5, 0.1261], ["N", 0.5, 0.8333, 0.1261], ["N", 0.5, 0.3333, 0.1261], ["N", 0.6667, 0.6667, 0.1261], ["N", 0.8333, 1.0, 0.1261], ["N", 0.6667, 0.1667, 0.1261], ["N", 0.8333, 0.5, 0.1261], ["N", 0.0, 0.8333, 0.1261], ["N", 1.0, 0.3333, 0.1261], ["Ga", 0.1667, 0.6667, 0.1683], ["Ga", 0.3333, 1.0, 0.1683], ["Ga", 0.1667, 0.1667, 0.1683], ["Ga", 0.3333, 0.5, 0.1683], ["Ga", 0.5, 0.8333, 0.1683], ["Ga", 0.5, 0.3333, 0.1683], ["Ga", 0.6667, 0.6667, 0.1683], ["Ga", 0.8333, 1.0, 0.1683], ["Ga", 0.6667, 0.1667, 0.1683], ["Ga", 0.8333, 0.5, 0.1683], ["Ga", 0.0, 0.8333, 0.1683], ["Ga", 1.0, 0.3333, 0.1683], ["N", 0.0, 0.5, 0.1822], ["N", 0.1667, 0.8333, 0.1822], ["N", 0.0, 0.0, 0.1822], ["N", 0.1667, 0.3333, 0.1822], ["N", 0.3333, 0.6667, 0.1822], ["N", 0.3333, 0.1667, 0.1822], ["N", 0.5, 0.5, 0.1822], ["N", 0.6667, 0.8333, 0.1822], ["N", 0.5, 0.0, 0.1822], ["N", 0.6667, 0.3333, 0.1822], ["N", 0.8333, 0.6667, 0.1822], ["N", 0.8333, 0.1667, 0.1822], ["Ga", 0.0, 0.5, 0.2244], ["Ga", 0.1667, 0.8333, 0.2244], ["Ga", 0.0, 0.0, 0.2244], ["Ga", 0.1667, 0.3333, 0.2244], ["Ga", 0.3333, 0.6667, 0.2244], ["Ga", 0.3333, 0.1667, 0.2244], ["Ga", 0.5, 0.5, 0.2244], ["Ga", 0.6667, 0.8333, 0.2244], ["Ga", 0.5, 0.0, 0.2244], ["Ga", 0.6667, 0.3333, 0.2244], ["Ga", 0.8333, 0.6667, 0.2244], ["Ga", 0.8333, 0.1667, 0.2244], ["N", 0.1667, 0.6667, 0.2383], ["N", 0.3333, 1.0, 0.2383], ["N", 0.1667, 0.1667, 0.2383], ["N", 0.3333, 0.5, 0.2383], ["N", 0.5, 0.8333, 0.2383], ["N", 0.5, 0.3333, 0.2383], ["N", 0.6667, 0.6667, 0.2383], ["N", 0.8333, 1.0, 0.2383], ["N", 0.6667, 0.1667, 0.2383], ["N", 0.8333, 0.5, 0.2383], ["N", 0.0, 0.8333, 0.2383], ["N", 1.0, 0.3333, 0.2383], ["H", 0.3333, 1.0, 0.2603], ["H", 0.1667, 0.1667, 0.2603], ["H", 0.3333, 0.5, 0.2603], ["H", 0.5, 0.8333, 0.2603], ["H", 0.6667, 0.6667, 0.2603], ["H", 0.6667, 0.1667, 0.2603], ["H", 0.8333, 0.5, 0.2603], ["H", 0.0, 0.8333, 0.2603], ["H", 1.0, 0.3333, 0.2603], ["Y", 0.6797, 0.0895, 0.7384], ["O", 0.3588, 0.7026, 0.9616], ["O", 0.221, 0.3454, 0.7598], ["Y", 0.8019, 0.3399, 0.6711], ["O", 0.286, 0.558, 0.8471], ["O", 0.6955, 0.8504, 0.6457], ["O", 0.564, 0.158, 0.83], ["O", 0.9882, 0.3917, 0.9115], ["O", 0.3328, 0.1408, 0.766], ["O", 0.6108, 0.5381, 0.752], ["Y", 0.3057, 0.7698, 0.8592], ["Y", 0.5061, 0.27, 0.733], ["O", 0.5048, 0.0922, 0.7147], ["O", 0.4338, 0.4597, 0.8087], ["Y", 0.7158, 0.7743, 0.8532], ["O", 0.6635, 0.9261, 0.7076], ["La", 0.4025, 0.4394, 0.8633], ["La", 0.857, 0.0477, 0.6753], ["O", 0.1702, 0.8032, 0.6481], ["O", 0.3296, 0.7883, 0.6951], ["O", 0.5024, 0.9696, 0.6466], ["O", 0.3394, 0.143, 0.6462], ["La", 0.5536, 0.8329, 0.9227], ["O", 0.1466, 0.3005, 0.9599], ["Y", 0.5151, 0.7963, 0.6719], ["Y", 0.2093, 0.1892, 0.6738], ["O", 0.8511, 0.9974, 0.8455], ["O", 0.425, 0.2561, 0.9014], ["O", 0.6091, 0.9732, 0.7836], ["Y", 0.616, 0.526, 0.9288], ["O", 0.6421, 0.3484, 0.6454], ["O", 0.0075, 0.7003, 0.9154], ["Y", 0.2611, 0.2462, 0.7949], ["O", 0.54, 0.8284, 0.851], ["O", 0.2689, 0.208, 0.8428], ["Y", 0.6789, 0.7679, 0.7343], ["O", 0.8444, 0.2358, 0.7083], ["O", 0.6885, 0.7579, 0.8028], ["Y", 0.401, 0.1255, 0.8617], ["O", 0.7332, 0.4366, 0.9044], ["La", 0.4385, 0.686, 0.8013], ["O", 0.0546, 0.6112, 0.8514], ["Y", 0.2325, 0.7076, 0.7345], ["O", 0.0929, 0.7695, 0.7615], ["Y", 0.8684, 0.6077, 0.8744], ["Y", 0.0618, 0.7321, 0.8111], ["La", 0.0566, 0.4047, 0.864], ["O", 0.4769, 0.5883, 0.9054], ["O", 0.6295, 0.24, 0.7663], ["Y", 0.2277, 0.178, 0.9273], ["O", 0.4525, 0.4746, 0.96], ["O", 0.1755, 0.9784, 0.6984], ["La", 0.5594, 0.1764, 0.9295], ["O", 0.6603, 0.3646, 0.9604], ["O", 0.5445, 0.6343, 0.6965], ["Y", 0.6097, 0.4968, 0.6735], ["O", 0.8071, 0.6491, 0.6489], ["O", 0.183, 0.499, 0.7151], ["O", 0.9783, 0.4874, 0.6453], ["O", 0.4209, 0.6882, 0.7508], ["O", 0.8186, 0.1837, 0.6451], ["Y", 0.9192, 0.8355, 0.9295], ["La", 0.8629, 0.5772, 0.7382], ["Y", 0.8827, 0.474, 0.9395], ["O", 0.0616, 0.036, 0.7992], ["Y", 0.7786, 0.3028, 0.8012], ["O", 0.3479, 0.6428, 0.644], ["O", 0.8535, 0.2548, 0.8405], ["O", 0.2374, 0.9317, 0.8419], ["O", 0.057, 0.1473, 0.7094], ["O", 0.8189, 0.6476, 0.9585], ["La", 0.4267, 0.0172, 0.7918], ["O", 0.8531, 0.9606, 0.7521], ["La", 0.0739, 0.977, 0.7429], ["O", 0.7636, 0.7268, 0.8976], ["La", 0.2222, 0.7987, 0.9406], ["O", 0.2925, 0.7179, 0.9054], ["O", 0.2859, 0.7716, 0.8055], ["Y", 0.3761, 0.4919, 0.7282], ["O", 0.4944, 0.9796, 0.9575], ["Y", 0.3621, 0.9919, 0.6757], ["O", 0.0145, 0.992, 0.6494], ["O", 0.7323, 0.0457, 0.9032], ["La", 0.261, 0.5031, 0.9322], ["Y", 0.8352, 0.0073, 0.7953], ["O", 0.0736, 0.577, 0.9643], ["O", 0.1633, 0.3252, 0.6482], ["Y", 0.1659, 0.5894, 0.6701], ["Y", 0.0302, 0.2912, 0.7357], ["O", 0.8545, 0.5306, 0.7941], ["O", 0.8684, 0.7676, 0.7159], ["O", 0.7014, 0.4211, 0.7042], ["O", 0.4026, 0.3388, 0.6998], ["Y", 0.6559, 0.5475, 0.8005], ["O", 0.71, 0.8469, 0.9567], ["O", 0.0828, 0.0057, 0.8994], ["O", 0.8818, 0.2223, 0.7734], ["O", 0.0318, 0.6313, 0.7033], ["Y", 0.6764, 0.0593, 0.8588], ["Y", 0.0627, 0.0047, 0.8495], ["O", 0.3434, 0.1257, 0.9587], ["O", 0.9271, 0.7792, 0.8413], ["O", 0.0274, 0.0166, 0.9581], ["O", 0.1876, 0.3199, 0.8967], ["Y", 0.9978, 0.7939, 0.6741], ["La", 0.9316, 0.1701, 0.9295], ["O", 0.4717, 0.0074, 0.8868], ["O", 0.6556, 0.5456, 0.8489], ["O", 0.8274, 0.2389, 0.9615]]}, "definitions": "The barrier for holes is the channel's valence edge less the insulator's, and that for electrons is the insulator's conduction edge less the channel's. By our own rule, the glass's valence edge passes over one filled level for every 20 anions, which in oxides usually puts it 0.2 to 0.7 eV under the highest, and with nitrogen can put it further. Its conduction edge passes over up to as many empty levels that are spread over fewer than ten atoms.", "run_times": ["r²SCAN and HSE06 on the channel's crystal (4 atoms): 11 s on 16 vCPUs (Intel Xeon).", "melt, quench and vibrations of the glass with PET-MAD, 6 runs (100 atoms): 832 to 2,597 s each on 4 vCPUs (AMD EPYC, Intel Xeon).", "r²SCAN relaxation of the glass in the DFT code, 6 runs (100 atoms): 227 to 1,230 s each on 16 vCPUs (AMD EPYC, Intel Xeon).", "levels of the glass in the DFT code, once with HSE06 and twice with dielectric-dependent PBE0, 6 runs (100 atoms): 257 to 432 s each on 16 vCPUs (AMD EPYC, Intel Xeon).", "melt and quench of the insulator on the channel with PET-MAD, 10 runs (277 atoms): 677 to 1,670 s each on 16 vCPUs (AMD EPYC, Intel Xeon).", "r²SCAN relaxation of the stack in the DFT code, 10 runs (367 atoms): 341 to 1,315 s each on 16 vCPUs (Intel Xeon)."]}